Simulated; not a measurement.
{"formula": "TlPbI3", "space_group": "Cmcm", "property": "the gap and the moments in a hybrid functional", "method": {"name": "a hybrid functional, starting from the crystal as relaxed in r²SCAN+rVV10", "program": "dft", "settings": {"hybrid": "r2SCAN0"}, "run_in": "r²SCAN0", "as_run": ["The DFT code calculated the crystal as relaxed in r²SCAN+rVV10, with no atom moved, in r²SCAN0, which has 25% exact exchange at every range, with the rest of exchange and correlation from r²SCAN."], "in_general": "Bands and any moments are made self-consistent in the hybrid from the ground state's magnetic order, with atoms held and without spin–orbit coupling. The less a crystal screens, the more exact exchange it needs. In our tests against 125 nonmagnetic solids' measured gaps, HSE06 was mostly nearer where PBE0 gave under 5 eV, which averaged 0.5 too wide. PBE0 was nearer above. Beyond 6.5 eV both fell short. The DFT code gives the levels and the moments, and our own scripts find the band edges among them.", "caveats": ["Spin–orbit coupling, which is left out, may narrow this gap. In our tests on 186 insulators with lead, pooled over methods from PBE and r²SCAN to hybrids and G₀W₀, it took 0.3 eV off the gap in the median, and up to 1.4."]}, "notes": ["The DFT code calculated the crystal as relaxed in r²SCAN+rVV10, with no atom moved, in r²SCAN0, which has 25% exact exchange at every range, with the rest of exchange and correlation from r²SCAN."], "values": {"band_gap_by_r²SCAN0_in_eV": 3.64}, "structure": {"cell": {"a": 4.617, "b": 14.915, "c": 11.796}, "sites": [["Tl", "4c", 0, 0.2473, 0.25], ["Pb", "4a", 0, 0, 0], ["I", "4c", 0, 0.919, 0.25], ["I", "8f", 0, 0.356, 0.5583]], "relaxed_in": "r²SCAN+rVV10", "starting_structure": "a measured one from the Crystallography Open Database"}, "notes_on_the_results": {"notes": ["Band gap (r²SCAN0): 3.64 eV, indirect, from a point near k = (0.21, 0, 0) to the zone-boundary point k = (0, 1, 0). The least direct gap is 3.69 eV, at the zone-boundary point k = (0, 1, 0). Spin–orbit coupling, which is left out, may narrow this gap. In our tests on 186 insulators with lead, pooled over methods from PBE and r²SCAN to hybrids and G₀W₀, it took 0.3 eV off the gap in the median, and up to 1.4. r²SCAN+rVV10's own gap is 2.44 eV, and direct. Here k is in the reciprocal axes of the conventional cell."]}, "run_times": {"this_calculation": ["r²SCAN0 single point with band energies (10 atoms, 24 k-points, bands at 5 k-points): 47 s on 16 vCPUs (AMD EPYC)."]}}